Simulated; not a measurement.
{"formula": "Sr5SeS4", "space_group": "C2/m", "property": "point defect", "of": {"defect": "La on Sr's site", "site": ["Sr", "2a", 0, 0, 0]}, "method": {"name": "r²SCAN+rVV10 supercell at one k-point, searched from several starting structures in PBEsol, corrected for its size, and set against HSE06's band edges", "program": "VASP 6.6.1, with our DFT code for the band edges and the permittivity, and pydefect 0.10.1 for the correction"}, "notes": ["The remaining notes are on the crystal's structure and ground state.", "The gap in r²SCAN+rVV10 is typically 20 to 30% too narrow, by our tests."], "caution": "Some of these results are doubtful; see the notes after them.", "structure": {"cell": {"a": 14.216, "b": 4.285, "c": 10.502, "beta": 119.5}, "sites": [["Sr", "2a", 0, 0, 0], ["Sr", "4i", 0.2019, 0, 0.8045], ["Sr", "4i", 0.3969, 0, 0.6034], ["Se", "2c", 0, 0, 0.5], ["S", "4i", 0.2007, 0, 0.2981], ["S", "4i", 0.4008, 0, 0.0996]], "relaxed_in": "r²SCAN+rVV10", "starting_structure": "a calculated one from the Alexandria database"}, "values": {"host_band_gap_eV": 3.29, "stable_charges": [1, 0], "further_charges_may_be_stable": true, "transition_levels": [{"charges": "+1/0", "above_valence_band_eV": 3.24, "below_conduction_band_eV": 0.05, "kind": "shallow donor"}], "formation_energy_with_fermi_level_at_valence_band_top_eV": {"+1": -2.55, "0": 0.69}, "formation_energy_with_fermi_level_in_mid_gap_eV": -0.91, "growth_for_these_energies": {"favours_the_defect": "most", "chemical_potentials_from_elements_at_0_K_eV": {"La": 0.0, "Sr": -0.05}, "in_equilibrium_with": ["solid SrS from the Materials Project", "solid LaS from the Materials Project"]}}, "ground_state": {"method": "r²SCAN+rVV10", "program": "our DFT code", "energy_above_hull_meV_per_atom": 5, "magnetic_order": "none"}, "notes_on_the_results": {"notes": ["Charges from +1 to −3 were calculated, in a supercell of 50 atoms whose images lie 10.5 Å apart. There, at one mean-value k-point, away from Γ, VASP relaxed 20 defect structures with PBEsol, and then, with r²SCAN+rVV10, the best at each charge that the defect held. A relaxation stops, often at its first step in the second functional, once it is predicted to gain under 4 meV more in the first or 8 meV in the second, and that gain is counted. One that runs out of steps may have up to 50 meV left. The size correction (after Kumagai and Oba) uses a static permittivity of 10.3. Of three sites it is on the one that is lowest at a charge of +1, by 0.00 and 0.01 eV in PBEsol. Its other charges were started only there, and on another site its levels may differ.", "Aligned by the mean electrostatic potential, HSE06's valence-band top lies 0.37 eV below r²SCAN+rVV10's, and its conduction-band bottom 0.21 eV above r²SCAN+rVV10's, whose gap is 2.71 eV with the supercell's settings. Unless it is said below, a deep level stays put while those edges move, so its depth changes by that edge's shift.", "The level (+1/0) is shallow: no deeper state of its electron was found by a search that began in PBEsol, and a hydrogen-like model with a calculated band mass of 0.41 free-electron masses binds it by roughly 0.052 eV.", "At a charge of +1, it has 6 S at 2.92 Å, where Sr had 6 S at 3.02 Å.", "These energies put the crystal 5 meV per atom above its competing phases of other formulas, which is within the functional's error, so it is taken as level with them, which narrows the chemical potentials' range or fixes them.", "Where La has a partly filled d or f shell, its levels are less sure, since r²SCAN misplaces such a shell. At a charge of −1 the extra electrons spread widely from each of the search's usual starting structures that settled in PBEsol, whose conduction band lies too low. So three distorted starting structures were relaxed again at a k-point where that band lies 0.68 eV higher. None gave a settled structure with those electrons localised in the gap. A DX centre isn't ruled out.", "With the Fermi level at the valence-band top, the formation energy is 4.21 eV at a charge of −1 and 8.04 eV at −2. By these runs those charges are never stable, and in a larger cell the defect may not keep them.", "With the Fermi level less than 2.55 eV above the valence-band top its energy is below zero, so it would form until it had pushed the Fermi level back.", "Only the nearest neighbours are listed, so longer bonds may be left out. HSE06 often makes so wide a gap too narrow, by a few tenths of an eV or, in the widest, by over 2 eV, so levels may lie further from one edge or both than is given, and one just inside the true gap may be missed. The edges' error also passes into the formation energies of charged states, and of those with a shallow or localised carrier."], "on_the_method": {"known_error": "Twenty donors' levels were 0.15 eV from measured ones on average, but the seven deeper than 0.1 eV were 0.4 off and the worst 1.4; formation energies were 0.5 eV off for Schottky and Frenkel pairs, nearly all in halides, and a like calculation of neutral oxygen vacancies was 0.8 eV off."}}, "run_times": {"this_property": ["Our DFT code, r²SCAN single point, 2 runs (10 atoms): 6 s (36 k-points) and 16 s (144 k-points) on 4 vCPUs (AMD EPYC).", "Our DFT code, r²SCAN single point with band energies (10 atoms, 36 k-points, bands at 86 k-points): 8 s on 16 vCPUs (AMD EPYC).", "Our DFT code, r²SCAN single point with band energies (10 atoms, 36 k-points, bands at 33 k-points): 13 s on 4 vCPUs (AMD EPYC).", "Our DFT code, HSE06 single point with band energies (10 atoms, 36 k-points, bands at 1 k-point): 43 s on 16 vCPUs (Intel Xeon).", "Our DFT code, r²SCAN single point with band energies (10 atoms, 81 k-points, bands at 4 k-points): 12 s on 4 vCPUs (Intel Xeon).", "Our DFT code, r²SCAN DFPT Γ-point phonons, permittivity and Born charges with their ground state (10 atoms, 36 k-points, further k-points of its own for the field's response): 22 s on 16 vCPUs (Intel Xeon).", "pydefect, finite-size charge corrections, 22 runs: 2 to 4 s each on 4 vCPUs (AMD EPYC), summing to 55 s.", "Its runs, timed or not, include those on the perfect crystal, and any on an element, but not those behind its hull of competing phases."]}}